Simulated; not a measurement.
{"formula": "BaCaAu2In", "space_group": "I-4m2", "property": "plasma frequency and Fermi velocity", "method": {"name": "r²SCAN", "program": "The DFT code and BoltzTraP2 26.3.1", "known_error": "In our tests on 28 metals, its plasma frequencies missed the measured ones by 13% in the median and were mostly too high, most of all in the magnets Fe and FeSn, at 1.7 and 2.6 times the measured."}, "notes": ["BoltzTraP2 interpolated the bands from 338 irreducible k-points. The sums over the Fermi surface are at 300 K, without spin–orbit coupling. The plasma frequency is Drude's, unscreened. All electrons are taken to have one mean free path λ, which isn't calculated. Correlations that make electrons heavier are left out."], "values": {"plasma_frequency_eV": 3.81, "rms_fermi_velocity_1e5_m_per_s": 5.38, "resistivity_times_mean_free_path_1e-16_ohm_m2": 19.2, "lowest_plasma_frequency_eV": 3.41, "highest_plasma_frequency_eV": 4.0, "resistivity_times_mean_free_path_along_best_axis_1e-16_ohm_m2": 16.8, "resistivity_times_mean_free_path_along_worst_axis_1e-16_ohm_m2": 26.5}, "structure": {"cell": {"a": 4.62, "c": 13.14}, "sites": [["Ba", "2a", 0, 0, 0], ["Ca", "2c", 0, 0.5, 0.25], ["Au", "4e", 0, 0, 0.3931], ["In", "2d", 0, 0.5, 0.75]], "relaxed_in": "r²SCAN", "starting_structure": "a calculated one from the Alexandria database"}, "ground_state": {"method": "r²SCAN", "program": "dft", "energy_above_hull_meV_per_atom": 57, "magnetic_order": "none"}, "notes_on_the_results": {"notes": ["The plasma frequency is 4.00 eV in the ab plane and 3.41 along c, with a root mean square of 3.81. On their own k-mesh, these sums have 0.54 states per eV and atom at the Fermi level.", "The resistivity times λ is 16.8 × 10⁻¹⁶ Ω m² in the ab plane and 26.5 along c, with a harmonic mean of 19.2."]}, "run_times": {"this_property": ["r²SCAN single point with band energies, 2 runs (5 atoms, 288 k-points): 19 s (bands at 60 k-points) and 20 s (bands at 153 k-points) on 4 vCPUs (Intel Xeon).", "r²SCAN single point with band energies, 3 runs (5 atoms, 288 k-points): from 9 s (bands at 338 k-points) to 12 s (bands at 320 k-points) on 16 vCPUs (AMD EPYC), summing to 33 s.", "BoltzTraP2, band interpolation and Boltzmann transport, 3 runs (5 atoms, 4 bands): from 5 s (60 irreducible k-points) to 9 s (338 irreducible k-points) on 4 vCPUs (AMD EPYC), summing to 21 s.", "Together these used 13 vCPU-minutes."]}}